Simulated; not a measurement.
{"formula": "YAgS2", "space_group": "P2/m", "property": "refractive index and optical absorption", "method": {"name": "r²SCAN by independent particles, moved to HSE06's gap, without excitons, local fields, phonons or spin–orbit coupling", "program": "dft", "known_error": "In our tests on 54 crystals with direct gaps over 1.2 eV, it missed the refractive index measured below the gap by 3% on average, while Abbe numbers were about a quarter too high, and absorption near the edge was often only half the measured."}, "notes": ["The onsets share the error of HSE06's gap. In our tests on 80 compounds of Cu or Ag, HSE06 missed the measured gap by 0.35 eV on average, and was usually too narrow.", "The remaining notes are on the crystal's structure and ground state.", "r²SCAN puts Cu's and Ag's filled d levels too high, so such a compound's gap is typically 0.6 to 1.1 eV too narrow, and can close."], "caution": "The crystal's structure or ground state is in some doubt; see the notes after the results.", "values": {"refractive_index_at_long_wavelengths": 2.45, "electronic_permittivity": 5.99, "refractive_index_at_589_nm": 2.61, "refractive_index_at_589_nm_by_polarisation": {"at 27° from c": 2.54, "along b": 2.63, "at 25° from a": 2.65}, "birefringence_at_long_wavelengths": 0.082, "birefringence_at_589_nm": 0.105, "abbe_number": 11, "onset_of_direct_absorption_at_1_per_μm_eV": 3.16, "onset_above_band_gap_eV": 0.17, "onset_of_direct_absorption_at_10_per_μm_eV": 3.62, "direct_absorption_at_589_nm_per_μm": 0, "efficiency_of_an_ideal_solar_cell_0.5_μm_thick_by_direct_absorption_percent": 3.4}, "structure": {"cell": {"a": 6.668, "b": 4.029, "c": 6.958, "beta": 91.64}, "sites": [["Ag", "2m", 0.415, 0, 0.704], ["Y", "1a", 0, 0, 0], ["Y", "1f", 0, 0.5, 0.5], ["S", "2m", 0.2166, 0, 0.3396], ["S", "2n", 0.2234, 0.5, 0.8414]], "relaxed_in": "r²SCAN", "starting_structure": "a calculated one from the Alexandria database"}, "ground_state": {"method": "r²SCAN", "program": "dft", "energy_above_hull_meV_per_atom": 13, "magnetic_order": "none"}, "notes_on_the_results": {"notes": ["Every transition is moved up by 0.59 eV, which makes the least direct gap 3.00 eV, as in HSE06. That is also its band gap, to within 0.02 eV.", "The transition across r²SCAN's least direct gap, at Γ, is allowed: its Kane energy 2|p|²/m is 1.32 eV, as a mean over polarisations.", "Some polarisation reaches 1 per μm at 3.03 eV, and at 3.54 eV all of them do, a spread of 0.51 eV. The first polarisation lies along b and the last at 15° from c, 90° apart.", "Up to 10 eV, the mean ε₂, smoothed by 0.1 eV, has peaks of 8.6 at 4.2 eV and 7.0 at 7.2 eV.", "Sunlight (AM1.5G) offers 1.9 mA/cm² above the band gap of 2.99 eV, of which a film 500 nm thick on a mirror, with no reflection at its front, absorbs 1.4. With only the radiative loss of a perfect absorber with that gap, a film's efficiency would be 3.4%.", "The remaining notes are on the crystal's structure and ground state.", "The crystal lies 13 meV per atom above another structure of this formula, one built by analogy with a form of YCuS₂, in space group Pnma."]}, "run_times": {"this_property": ["HSE06 single point with band energies (8 atoms, 54 k-points, bands at 4 k-points): 18 s on 16 vCPUs (Intel Xeon).", "r²SCAN single point with independent-particle optics (8 atoms, 90 k-points, 45-point k-mesh for the optics, 88 bands, k·p interpolation between the k-points): 70 s on 4 vCPUs (Intel Xeon).", "r²SCAN single point with independent-particle optics (8 atoms, 90 k-points, 1 k-point for the optics, 25 empty bands): 16 s on 4 vCPUs (Intel Xeon).", "Together these used 11 vCPU-minutes."]}}